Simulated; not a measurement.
{"formula": "LiNb3O8", "space_group": "Cmcm", "property": "Seebeck coefficient against doping and temperature", "of": {"carriers": "electrons"}, "method": {"name": "Boltzmann equation at a constant relaxation time, on r²SCAN's bands with spin–orbit coupling", "program": "The DFT code and BoltzTraP2 26.3.1", "known_error": "In our only tests with gaps over 1 eV in r²SCAN, on three oxides and TiCoSb, whose gaps reach 2.2 eV, it fell short of all 14 measured coefficients, typically by a third. Our checks add no k-points between the lines that a note describes, so a value can occasionally be off by several times what they show, above all where many bands cross near an edge, as in a supercell."}, "notes": ["Each mass is that of one parabolic band with as many electrons and the same conductivity or Seebeck coefficient.", "While one sign of carrier conducts, the coefficient depends on how the relaxation time changes with energy, and not on its length. The second set of values has scattering in proportion to the density of states, which in doped crystals missed measurements by more, nearly always falling short, and sometimes had the wrong sign.", "The highest power factor is sought among the dopings of 10¹⁷ to 10²¹ per cm³ that give the coefficient the carriers' own sign, and leave the Fermi level within 0.5 eV of the gap.", "Doping only moves the Fermi level in the static crystal's bands, which is crude at 10²¹ per cm³. Phonon drag and polarons are left out, and whether the crystal can be so doped or so heated isn't calculated.", "The remaining notes are on the crystal's structure and ground state.", "In a wide-gap oxide of Ti, V, Nb, Ta, Mo or W, the gap in r²SCAN is typically 0 to 15% below the measured edge of absorption, by our tests."], "caution": "Some of these results are doubtful; see the notes after them.", "structure": {"cell": {"a": 3.804, "b": 20.675, "c": 8.832}, "sites": [["Li", "4c", 0, 0.0139, 0.25], ["Nb", "4c", 0, 0.2596, 0.25], ["Nb", "8f", 0, 0.1274, 0.5562], ["O", "4c", 0, 0.788, 0.25], ["O", "4c", 0, 0.9208, 0.25], ["O", "8f", 0, 0.0645, 0.0746], ["O", "8f", 0, 0.2039, 0.0919], ["O", "8f", 0, 0.3469, 0.0909]], "relaxed_in": "r²SCAN", "starting_structure": "a guess, made by putting other elements into another crystal's structure, and relaxing or resizing it with learned potentials"}, "values": {"net_doping_per_cm3": [1e+18, 1e+19, 1e+20, 1e+21], "seebeck_coefficient_microvolt_per_K": {"300 K": [-575, -378, -189, -42], "600 K": [-654, -456, -259, -77], "900 K": [-691, -492, -295, -101]}, "seebeck_coefficient_with_scattering_by_density_of_states_microvolt_per_K": {"300 K": [-536, -339, -152, -35], "600 K": [-623, -425, -232, -66], "900 K": [-668, -470, -274, -89]}, "seebeck_coefficient_by_axis_microvolt_per_K": {"a": {"300 K": [-576, -379, -190, -43], "600 K": [-656, -458, -262, -82], "900 K": [-696, -498, -300, -110]}, "b": {"300 K": [-478, -280, -95, 8], "600 K": [-555, -357, -162, -2], "900 K": [-597, -398, -201, -21]}, "c": {"300 K": [-574, -377, -188, -40], "600 K": [-651, -452, -256, -69], "900 K": [-683, -484, -286, -84]}}, "conductivity_over_relaxation_time_1e18_per_ohm_m_s": {"300 K": [0.025, 0.25, 2.5, 23], "600 K": [0.025, 0.25, 2.4, 22], "900 K": [0.023, 0.23, 2.3, 21]}, "conductivity_over_relaxation_time_by_axis_1e18_per_ohm_m_s": {"a": {"300 K": [0.046, 0.46, 4.6, 43], "600 K": [0.045, 0.45, 4.5, 42], "900 K": [0.044, 0.44, 4.3, 41]}, "b": {"300 K": [0.00022, 0.0021, 0.013, 0.022], "600 K": [9.6e-05, 0.00094, 0.0076, 0.021], "900 K": [5.8e-05, 0.00057, 0.005, 0.019]}, "c": {"300 K": [0.03, 0.3, 3.0, 27], "600 K": [0.028, 0.28, 2.8, 25], "900 K": [0.026, 0.26, 2.6, 22]}}, "fermi_level_above_the_conduction_band_bottom_eV": {"300 K": [-0.11, -0.05, 0.02, 0.19], "600 K": [-0.27, -0.15, -0.02, 0.19], "900 K": [-0.45, -0.27, -0.09, 0.18]}, "conductivity_mass_in_electron_masses": {"300 K": [1.1, 1.1, 1.1, 1.2], "600 K": [1.1, 1.1, 1.2, 1.3], "900 K": [1.2, 1.2, 1.2, 1.3]}, "seebeck_mass_in_electron_masses": {"300 K": [1.9, 1.9, 1.9, 1.4], "600 K": [1.7, 1.7, 1.7, 1.3], "900 K": [1.5, 1.5, 1.5, 1.2]}, "highest_power_factor_over_relaxation_time_1e10_W_per_m_K2_s": {"300 K": 9.7, "600 K": 21, "900 K": 28}, "doping_at_that_power_factor_per_cm3": {"300 K": 2e+20, "600 K": 3e+20, "900 K": 4e+20}, "seebeck_coefficient_at_that_power_factor_microvolt_per_K": {"300 K": -140, "600 K": -165, "900 K": -174}, "gap_of_these_bands_eV": 3.13}, "ground_state": {"method": "r²SCAN", "program": "dft", "energy_above_hull_meV_per_atom": 36, "magnetic_order": "none"}, "notes_on_the_results": {"notes": ["The bands have a gap of 3.13 eV, against a gap of 3.14 eV without spin–orbit coupling.", "Within 0.3 eV of their bottom, the conduction bands have minima at Γ (one valley) and at the zone-boundary point k = (0, 1, 0) (one valley, 0.06 eV higher). Here k is in the reciprocal axes of the conventional cell. Valleys with a barrier of under 15 meV between them count as one. Where two bands cross, the interpolation can make the crossing look like a valley.", "The sums count the calculated bands' states within 1.2 eV of the band edges, with BoltzTraP2's limit on the Fermi function's argument (fd._FD_XMAX) set to 60. For the second set, our script finds the mean squared velocity at each energy in bins of 0.005 meV, on up to eight randomly shifted k-meshes.", "BoltzTraP2 interpolated the bands from 398 k-points that symmetry leaves distinct, and misses further points near the edges by about 1 meV. The crystal's lattice planes lie up to 10.3 Å apart, so each k-point near a band edge was put on a line of 16 across the zone, at right angles to those planes. As a check, the sums were repeated with lines of half as many, and with a Fourier series that is smoother from one line to the next, each time with other random shifts. That changes the given tables of Seebeck coefficients and conductivities by 1% or less, with a coefficient's size taken as at least 86 μV/K and at most 500.", "The values without an axis are for grains of all orientations side by side. It can conduct under 5% as well along b as it does at best, so the coefficient there is of little use.", "The remaining notes are on the crystal's structure and ground state.", "The crystal lies 36 meV per atom above another structure of this formula, a measured one (COD 9015591) in space group P2_1/c."]}, "run_times": {"this_property": ["r²SCAN+SOC single point with band energies, 3 runs (24 atoms, 36 k-points): from 23 s (bands at 34 k-points) to 49 s (bands at 87 k-points) on 16 vCPUs (AMD EPYC), summing to 95 s.", "r²SCAN+SOC single point with band energies, 2 runs (24 atoms, 36 k-points): 2.0 min (bands at 146 k-points) and 5.6 min (bands at 147 k-points) on 16 vCPUs (Intel Xeon).", "BoltzTraP2, band interpolation and Boltzmann transport, 3 runs (24 atoms, 19 bands): from 12 s (398 irreducible k-points) to 17 s (218 irreducible k-points) on 4 vCPUs (AMD EPYC), summing to 42 s.", "BoltzTraP2, band interpolation and search for valleys (24 atoms, 19 bands, 111 irreducible k-points): 3 s on 4 vCPUs (AMD EPYC).", "Together these used 2.5 vCPU-hours."]}}